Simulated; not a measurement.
{"defect": "La in place of Hf", "place": "2.8 Å from the electrode's outer plane at interface 1", "stack": "monoclinic HfO₂(010) between TiN(001) electrodes with 3.7 more O per nm²", "series": ["La in place of the oxide's cation, in a stack of monoclinic HfO₂(010) between TiN(001) electrodes with 3.7 more O per nm², by its depth", "Impurities in place of the oxide's cation at interface 1, in a stack of monoclinic HfO₂(010) between TiN(001) electrodes with 3.7 more O per nm², by the element", "La in place of the oxide's cation at the interface, for monoclinic HfO₂ between electrodes, by the electrode"], "model": "The clean cell has 296 atoms and an area of 107 Å², with sides of 10.6 and 10.7 Å. It repeats the electrode and the oxide with no vacuum, so it's a shorted capacitor with two interfaces, whose outer planes of metal are 21.8 Å apart. The electrode is 5 atomic planes of rock-salt TiN(001). It's strained by +2.5% and −3.0% in the plane, to fit the oxide, which has r²SCAN's lattice. The oxide has 4 O atoms beyond its formula for each interface. From interface 1 to 2, its planes of 8 cations have 12, 16, 16, 16, 16, 16, 16 and 12 O atoms before, between and after them. The learned potential PET-MAD annealed its faces from 2200 K, with springs that kept the electrode whole and the layers from mixing. r²SCAN took the lowest of 3 such stacks, tried 14 local disturbances on it (none of the last round lowered it by over 0.06 eV), and relaxed its atoms and period. It is one model, and a real interface has many structures. ", "method": "Plane-wave PAW DFT, with waves that fade out about a cutoff of 510 eV and end at 561, a shifted 2×2×1 k-mesh and 0.2 eV of Gaussian smearing, extrapolated to none. The meta-GGA r²SCAN relaxed all the atoms. The screened hybrid HSE06, the meta-GGA LAK and the GGA PBEsol are single points on its structures. Each functional's last run had a search for lower electronic states, and a free spin unless a note says otherwise. A hybrid gives the oxide the widest gap of these, and is the least suited to the metal. The learned potential PET-MAD relaxed 13 starts at this site. r²SCAN relaxed 3 of the resulting forms. Before r²SCAN's lowest form was chosen, another learned potential relaxed 64 distortions of the best so far, which gave no new form to try. The lattice is the clean stack's. Every formation energy includes r²SCAN's step to a 4×4×1 mesh, which is −0.03 eV. The oxide's band edges are its bulk's in the same functional, lined up by the potential at its inner atoms. The cell is neutral, so any charge on the defect comes from the electrodes, whose Fermi level sets it. Every value is for this cell's 9.4 × 10¹³ defects per cm², with no correction to a lone defect. Inside the oxide that density favours smaller charges, lowers a positive defect's levels and raises a negative one's. No value has vibrations or temperature.", "known_errors": "Against 10 measured barriers for electrons, in stacks with stoichiometric interfaces, HSE06 was 1.34 eV off on average (42% of their size), mostly too low. That failed our check, as it did no better between like cases than predicting no change. Against 8 measured barriers for electrons, in stacks with oxidised interfaces, HSE06 was 0.80 eV off on average (25% of their size), mostly too low. That failed our check, as it did no better between like cases than predicting no change. A defect's shift of the barrier had the measured sign in 9 of 9 cases in HSE06, as a median over sites, though 7 of those medians were under 0.1 eV. No formation energy or size of a shift was checked. Where this model's barriers differ from a real gate's, a defect inside the oxide can take another charge there, and its energy differs by about its charge times that. In r²SCAN, doubling the cell's area (at one k-point) lowered the formation energies of charged defects inside the oxide by 0.07 to 0.21 eV in HfO₂ (four cases, averaging 3.5% of their mean size) and by 0.4 to 0.5 eV in SiO₂ (three, 23%). It moved two in amorphous Al₂O₃ by −0.1 and +0.7 eV, the second of which had rebuilt the small cell's glass, and two at an interface by up to 0.06 eV. A harder search, from other random starts, agreed within 0.02 eV in 22 of 23 sampled cases, and lowered one O vacancy in a glass by 1.4 eV (23%). Both used only PET-MAD. Further starts from another learned potential lowered 5 of 50 cases by over 0.1 eV, by a median of 0.4 eV (19%) and up to 4.8, and the method says whether this case had those. No search annealed, so a lower form can still be missed, above all in a glass.", "conventions": "A formation energy exchanges atoms with double hcp La and hcp Hf. A solid element has its r²SCAN structure and no spin, and a hybrid's energy for a metal is a doubtful zero. Edges and peaks count from the Fermi level, and the near atoms' places from the defect, with z rising through the oxide from interface 1 to 2. The barrier runs from the Fermi level to the oxide's conduction edge. The bands' shift fades towards a far electrode because the two are shorted. The barrier's shift follows that of the bands back to the nearer interface, and a positive one raises the electrode's effective work function. A peak is one in the density of Kohn–Sham states on the oxide's atoms near the defect, between −5 and +2.8 eV, and isn't a charge transition level. An orbital of both spins that lay wholly on those atoms would count as two states.", "the_site_in_the_clean_stack_in_r²SCAN": [{"atom": "Hf131", "bonds_angstrom": ["O 1.95", "O 2.01", "O 2.12", "O 2.17", "O 2.19", "O 2.25"], "bader_charge": 2.72}], "formation_energy_eV": {"HSE06": 0.26, "LAK": 0.48, "r²SCAN": 0.36, "PBEsol": 0.25}, "electron_barrier_of_the_clean_interface_eV": {"HSE06": 1.96, "LAK": 1.81, "r²SCAN": 1.71, "PBEsol": 1.47}, "shift_of_that_barrier_eV": {"HSE06": 0.32, "LAK": 0.27, "r²SCAN": 0.26, "PBEsol": 0.23}, "agreement_of_the_functionals": {"formation_energy": "the same sign in all, with a spread of 0.23 eV, or 68% of its mean size", "shift_of_the_barrier": "the same sign in all, with a spread of 0.09 eV, or 33% of its mean size"}, "relaxed_structure": {"r²SCAN": {"bonds_angstrom": {"La297": {"O139": 2.25, "O121": 2.3, "O147": 2.43, "O126": 2.44, "O127": 2.46, "O143": 2.52, "N98": 2.86, "O122": 3.05}}, "new_bonds_between_host_atoms_angstrom": {"O121–Hf136": 2.77, "O126–Hf130": 2.35}, "largest_move_of_a_host_atom_angstrom": {"within 5 Å": 0.47, "beyond": 0.2}, "near_atoms_angstrom": {"La297": [0.0, 0.0, 0.0], "O139": [-0.29, -1.55, 1.61], "O121": [1.94, -0.79, -0.94], "O147": [-1.28, 1.18, 1.69], "O126": [-0.51, 2.26, -0.78], "O127": [-0.92, -2.08, -0.94], "O143": [1.54, 1.25, 1.56], "N98": [-0.58, -0.07, -2.8], "O122": [-2.91, 0.54, -0.74], "Ti104": [1.63, -0.61, -2.67], "Hf135": [-1.73, -2.83, 0.71], "O151": [2.52, -1.36, 1.83], "Ti115": [-0.32, 2.01, -2.77], "Hf134": [-2.38, 2.51, 0.35], "O152": [-2.78, -1.44, 1.74], "Ti105": [-0.88, -2.15, -2.77], "Hf153": [0.18, 2.44, 2.7]}}}, "electrons": {"HSE06": {"oxide_edges_nearest_the_defect_in_the_clean_stack_eV": {"valence": -3.72, "conduction": 1.96}, "those_edges_as_the_layer_of_defects_shifts_them_eV": {"valence": -3.48, "conduction": 2.2}, "peaks_that_it_adds_in_that_gap": "none found", "bader_electrons_gained_by_the_electrode": -0.27, "bader_charges": {"La297": 2.19, "O139": -1.34, "O121": -1.2, "O147": -1.39, "O126": -1.37, "O127": -1.27, "O143": -1.4}, "their_changes_from_the_clean_stack": {"O139": 0.0, "O121": 0.03, "O147": 0.02, "O126": 0.0, "O127": 0.07, "O143": 0.01}, "spin_on_the_near_atoms_muB": 0.0, "shift_of_the_oxide's_bands_eV_by_distance_from_that_interface": {"5 Å": 0.24, "8 Å": 0.2, "11 Å": 0.15, "14 Å": 0.1, "18 Å": 0.04}}, "LAK": {"oxide_edges_nearest_the_defect_in_the_clean_stack_eV": {"valence": -2.99, "conduction": 1.81}, "those_edges_as_the_layer_of_defects_shifts_them_eV": {"valence": -2.78, "conduction": 2.02}, "peaks_that_it_adds_in_that_gap": "none found", "bader_electrons_gained_by_the_electrode": -0.27, "bader_charges": {"La297": 2.17, "O139": -1.34, "O121": -1.19, "O147": -1.39, "O126": -1.37, "O127": -1.27, "O143": -1.4}, "their_changes_from_the_clean_stack": {"O139": 0.01, "O121": 0.04, "O147": 0.02, "O126": 0.01, "O127": 0.07, "O143": 0.01}, "spin_on_the_near_atoms_muB": 0.0, "shift_of_the_oxide's_bands_eV_by_distance_from_that_interface": {"5 Å": 0.21, "8 Å": 0.17, "11 Å": 0.12, "14 Å": 0.08, "18 Å": 0.03}}, "r²SCAN": {"oxide_edges_nearest_the_defect_in_the_clean_stack_eV": {"valence": -2.87, "conduction": 1.71}, "those_edges_as_the_layer_of_defects_shifts_them_eV": {"valence": -2.68, "conduction": 1.91}, "peaks_that_it_adds_in_that_gap": "none found", "bader_electrons_gained_by_the_electrode": -0.24, "bader_charges": {"La297": 2.15, "O139": -1.31, "O121": -1.17, "O147": -1.36, "O126": -1.34, "O127": -1.24, "O143": -1.38}, "their_changes_from_the_clean_stack": {"O139": 0.01, "O121": 0.03, "O147": 0.02, "O126": 0.01, "O127": 0.07, "O143": 0.01}, "spin_on_the_near_atoms_muB": 0.0, "shift_of_the_oxide's_bands_eV_by_distance_from_that_interface": {"5 Å": 0.2, "8 Å": 0.17, "11 Å": 0.12, "14 Å": 0.08, "18 Å": 0.03}}, "PBEsol": {"oxide_edges_nearest_the_defect_in_the_clean_stack_eV": {"valence": -2.5, "conduction": 1.47}, "those_edges_as_the_layer_of_defects_shifts_them_eV": {"valence": -2.33, "conduction": 1.65}, "peaks_that_it_adds_in_that_gap": "none found", "bader_electrons_gained_by_the_electrode": -0.22, "bader_charges": {"La297": 2.06, "O139": -1.26, "O121": -1.11, "O147": -1.31, "O126": -1.29, "O127": -1.19, "O143": -1.32}, "their_changes_from_the_clean_stack": {"O139": 0.01, "O121": 0.03, "O147": 0.02, "O126": 0.0, "O127": 0.07, "O143": 0.01}, "spin_on_the_near_atoms_muB": 0.0, "shift_of_the_oxide's_bands_eV_by_distance_from_that_interface": {"5 Å": 0.17, "8 Å": 0.14, "11 Å": 0.1, "14 Å": 0.07, "18 Å": 0.02}}}, "run_times": ["search of the defect's forms with the learned potential PET-MAD (296 atoms): 182 s on 16 vCPUs (AMD EPYC).", "relaxation with r²SCAN, 4 runs (296 atoms): 136 to 494 s each on 16 vCPUs (AMD EPYC).", "single point with r²SCAN, 4 runs (296 atoms): 256 to 872 s each on 32 vCPUs (AMD EPYC).", "relaxations with a learned potential, and not DFT (296 atoms): 15 s on one shared H100.", "single point with HSE06 (296 atoms): 221 s on one H100.", "single point with HSE06 (296 atoms): 232 s on one H200.", "single point with LAK, 2 runs (296 atoms): 731 to 886 s each on 32 vCPUs (AMD EPYC).", "single point with PBEsol, 2 runs (296 atoms): 474 to 614 s each on 32 vCPUs (AMD EPYC)."]}